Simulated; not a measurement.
{"formula": "SrYCuSe2S", "space_group": "Cmcm", "property": "elastic stiffness", "method": {"name": "r²SCAN, from the stresses under strains of about 1% with the atoms relaxed, at 0 K", "program": "dft", "known_error": "In our tests of r²SCAN on semiconductors and insulators without moments, the bulk modulus was typically 6% from the measured one (167 crystals), and the shear modulus 4%, mostly too high (57)."}, "notes": ["The constants are the independent ones, in Voigt's notation, with x along a and y in the plane of a and b.", "The first three moduli are a polycrystal's, as Hill's means of Reuss's and Voigt's bounds, and they give the sound speeds and the Debye temperature. The hydrostatic bulk modulus is a single crystal's, in the limit of zero pressure. The minimum conductivity is Cahill's estimate of what vibrations alone would carry in the same solid fully disordered, at high temperature, and isn't the crystal's.", "An elastically stable crystal can still have unstable vibrations.", "The remaining notes are on the crystal's structure and ground state.", "r²SCAN puts Cu's and Ag's filled d levels too high, so such a compound's gap is typically 0.6 to 1.1 eV too narrow, and can close."], "values": {"bulk_modulus_GPa": 57.8, "shear_modulus_GPa": 32.6, "young_modulus_GPa": 82.3, "poisson_ratio": 0.26, "elastically_stable": true, "elastic_constants_GPa": {"C11": 124, "C12": 35.2, "C13": 26.7, "C22": 88.8, "C23": 36.0, "C33": 114, "C44": 18.1, "C55": 34.7, "C66": 43.2}, "density_g_per_cm3": 5.11, "hydrostatic_bulk_modulus_GPa": 57.4, "bulk_modulus_bounds_GPa": [57.4, 58.1], "shear_modulus_bounds_GPa": [30.7, 34.5], "universal_anisotropy_index": 0.61, "bulk_over_shear_modulus": 1.77, "young_moduli_along_x_y_z_GPa": [109, 71.3, 97.7], "linear_compressibilities_along_x_y_z_per_TPa": [4.87, 7.15, 5.39], "longitudinal_sound_speed_km_per_s": 4.45, "transverse_sound_speed_km_per_s": 2.53, "mean_sound_speed_km_per_s": 2.81, "debye_temperature_K": 293, "minimum_lattice_thermal_conductivity_W_per_m_K": 0.65}, "structure": {"cell": {"a": 4.041, "b": 13.399, "c": 10.32}, "sites": [["Sr", "4c", 0, 0.2613, 0.25], ["Y", "4a", 0, 0, 0], ["Cu", "4c", 0, 0.5253, 0.25], ["Se", "8f", 0, 0.3586, 0.5661], ["S", "4c", 0, 0.9294, 0.25]], "relaxed_in": "r²SCAN", "starting_structure": "a calculated one from the Open Quantum Materials Database"}, "ground_state": {"method": "r²SCAN", "program": "dft", "energy_above_hull_meV_per_atom": 0, "magnetic_order": "none"}, "run_times": {"this_property": ["r²SCAN relaxation in a fixed cell for the elastic constants, 7 runs (12 atoms, 80 k-points): from 13 s (2 steps) to 23 s (5 steps) on 16 vCPUs (AMD EPYC), summing to 2.2 min."]}}